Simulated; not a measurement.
{"formula": "Cs2RbAg2Br7", "space_group": "I4/mmm", "property": "optical response and colour of a metal", "method": {"name": "r²SCAN+rVV10", "program": "dft", "known_error": "In our tests on 21 metals, its reflectance near 633 nm missed the measured one by 4 percentage points in the median, but by 19 to 28 in copper, TiN and AuAl₂, and in an earlier test by 38 in VN."}, "notes": ["The spectrum is that of independent particles, without local fields or spin–orbit coupling. The free electrons' damping isn't calculated, but taken as 0.1 eV. The transitions between bands are smeared by 0.1 eV, and their lifetimes, which would smooth peaks and dips, are left out.", "A reflectance is a flat surface's at normal incidence, and the colour is that of its mirror reflection in daylight. They and ε are means over polarisations. The film is free-standing and has that mean ε, and the sunlight is AM1.5G. The sphere is far smaller than the wavelength, and a value for a range is a mean over photon energy. The dip is the lowest clear local minimum from 390 to 750 nm, and its place is only rough.", "The lowest plasmon is taken as the first energy at which ε₁ rises through zero with an ε₂ under 2, or under 5 if that zero is sharp. The strongest peak of energy loss can lie far higher."], "caution": "The crystal's structure or ground state is in some doubt; see the notes after the results.", "values": {"unscreened_plasma_energy_of_free_electrons_eV": 2.31, "least_unscreened_plasma_energy_over_polarisations_eV": 0.23, "polarisation_of_plasmon_and_onset": "across c", "lowest_plasmon_eV": 1.61, "interband_onset_eV": null, "width_of_clear_window_above_plasmon_eV": 0.0, "reflectance_percent": {"450 nm": 2, "550 nm": 4, "633 nm": 15, "650 nm": 22}, "permittivity_at_633_nm": {"ε1": 0.19, "ε2": 1.1}, "dip_in_reflectance": {"wavelength_nm": 470, "reflectance_percent": 1}, "interband_ε2": {"0.5 eV": 6.7, "0.75 eV": 6.1, "1 eV": 6.7, "1.25 eV": 5.8, "1.5 eV": 2.7, "2 eV": 0.98, "3 eV": 0.1, "5 eV": 0.68}, "colour_CIELAB": {"L*": 29, "a*": 21, "b*": 23, "C*": 31}, "sunlight_absorbed_by_an_opaque_piece_percent": 69, "daylight_through_a_10_nm_film_percent": 91, "width_of_hyperbolic_range_eV": 0.44, "absorption_of_a_small_sphere_in_water_um2_per_um3": {"400 to 700 nm": 9.0, "700 to 1350 nm": 30}, "mean_interband_ε2_from_800_to_2500_nm": 5.5}, "structure": {"cell": {"a": 5.371, "c": 27.826}, "sites": [["Cs", "4e", 0, 0, 0.1794], ["Rb", "2a", 0, 0, 0], ["Ag", "4e", 0, 0, 0.4047], ["Br", "2b", 0, 0, 0.5], ["Br", "4e", 0, 0, 0.3081], ["Br", "8g", 0, 0.5, 0.0892]], "relaxed_in": "r²SCAN+rVV10", "starting_structure": "a calculated one from the Alexandria database"}, "ground_state": {"method": "r²SCAN+rVV10", "program": "dft", "energy_above_hull_meV_per_atom": 13, "magnetic_order": "none"}, "notes_on_the_results": {"notes": ["The free electrons' plasma energy is 2.31 eV (2.8 across c and 0.2 along c). The plasmon is given for light polarised across c, where the crystal conducts best. With the transitions between bands, the lowest plasmon lies at 1.61 eV, where that polarisation's ε₁ rises through zero and ε₂, with the free electrons' part, is 1.8. By axis, the lowest plasmons are: 1.61 eV across c and 1.97 eV along c.", "Up to 8 eV, the mean ε₂ of the transitions between bands has local peaks of 8.4 at 0.4 eV and 2.9 at 6.8 eV. For light polarised across c, the ε₂ of the transitions between bands is already over 1 at 0.3 eV, the lowest energy that is looked at, so no onset is given. But it falls under 1 higher up. Counting only energies below 5 eV, it stays there longest from 2.05 eV, and that stretch ends at 5.10 eV. It is over 1 at the plasmon, so no clear window, in which it would stay under 1, opens there.", "At 633 nm, by axis, ε is 0.34 + 1.2i across c and −0.12 + 0.79i along c. Depending on the polarisation, it reflects 12% across c and 21% along c, a contrast of 10 points by the unrounded values.", "Between 0.5 and 5 eV, a small sphere of it in water absorbs with its most prominent peak at 1.07 eV, where its cross-section for each volume is 59 μm² per μm³ and ε is −3.6 + 1.4i for the polarisation that absorbs most. The sphere's plasmon needs ε₁ near −3.5 and a small ε₂.", "From 0.3 eV, the lowest energy that is looked at, to 0.74 eV the crystal is hyperbolic: ε₁ is negative for one polarisation and positive for another, and in both larger in size than ε₂. The loss matters least at 0.52 eV, where ε is −28 + 11i across c and 19 + 7.7i along c. Its upper end is set by the positive ε₁, and just beyond it ε is 14 + 15i along c.", "The remaining notes are on the crystal's structure and ground state.", "By the formula's charges, there are holes on its Ag or its anions, which r²SCAN+rVV10 may spread too far. So the real crystal may have moments or a gap, as most other salts with such holes do in our calculations."]}, "run_times": {"this_property": ["r²SCAN+rVV10 single point with independent-particle optics (12 atoms, 144 k-points, 165 bands, k·p interpolation between the k-points): 2.5 min on 4 vCPUs (Intel Xeon)."]}}